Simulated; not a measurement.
{"material": "amorphous Sr₀.₇Hf₀.₃O₁.₃ on InGaSb₂", "family": "amorphous insulators on silicon, germanium and other cubic channels", "design": {"channel": "InGaSb2", "host": "Sr", "guest": "Hf", "share": 0.3, "nitrogen": 0}, "what": "one periodic stack of amorphous Sr₀.₇Hf₀.₃O₁.₃ and InGaSb₂(001), with two interfaces", "formula": "Ga24Hf21In24Sr49O103Sb40", "method": "A stack is periodic, with two abrupt interfaces on InGaSb₂(001), and has no native oxide, interlayer, hydrogen or fixed charge. Both of the channel's faces end in Ga and In. The insulator has just enough extra anions to take the electrons of the faces' cut bonds. The channel is an unstrained, ordered cell of eight atoms, and not a random alloy. The insulator was melted and quenched between the faces by the learned potential PET-MAD, with every mass set to 25 u, under restraints that keep the channel whole, its back bonds free of anions, the anions apart and the film unpolarised. Then r²SCAN relaxed it for up to about eight steps at one k-point, with the channel's inner planes held, and lined up the two sides by the potentials at their atoms. The insulator's edges are medians over 6 cells of the glass alone, which PET-MAD quenched and r²SCAN relaxed. They are from PBE0 with 1/ε∞ of exact exchange, in one snapshot of PET-MAD's zero-point and 300 K vibrations. The channel's edges are HSE06's at r²SCAN's lattice, with the valence edge raised as spin–orbit coupling raises r²SCAN's. The code is our DFT code, but for the channel's lattice and spin–orbit shift and the glass's ε∞, which are VASP's.", "check_against_measurements": {"summary": "This method failed its check, against internal photoemission from one group on 12 channels and photoemission from seven groups on silicon. Between channels, a change in the insulator's conduction edge over the channel's valence edge was 0.68 eV off (root mean square), where 0.5 was allowed and predicting no change gives 0.70. A change of insulator was 0.69 eV off for electrons, against 0.64, and 0.87 for holes, against 0.92. Without silica, both were about twice as far off as predicting no change. Against internal photoemission, the conduction edges of insulators other than silica lay 0.5 eV too low on silicon, on average, and 0.5 eV too high on germanium. Barriers for holes were 0.7 eV too high on average, and Al₂O₃'s and HfO₂'s on silicon 0.9 to 2.3 eV too high. Nine of the alloy channels weren't compared, SiGe among them. The channel's gap, which the barrier for electrons subtracts, is unchecked, as are the density, the permittivity and the bonds.", "properties": {}}, "caveats": ["The potential feels no long-range field, and it sets where the ions near the interface end up, and so the interface's dipole. Melting eight pairs again in r²SCAN moved their mean barriers by up to 0.7 eV, and the standard errors leave that out.", "A stack has a gap if r²SCAN gives it over 0.3 eV at its one k-point. The others are averaged in, and the mean is unsound if they are the majority.", "By our own rule, a cell is partly crystallised if its cations' strongest Bragg peak is over half a perfect crystal's. Glassy ones have 0.15 to 0.4 of it, and some lie between.", "The hybrid's gaps of these glasses can miss those of real films by about 2 eV either way. Silica's is 9.9 eV against a measured 8.9 (Afanas'ev and Stesmans, 2000)."], "caution": "Some of these results are doubtful; see the notes after them.", "this_stack": {"electron_barrier_ev": 2.987, "hole_barrier_ev": 2.216, "r2scan_gap_at_one_k_point_ev": 1.025}, "mean_of_all_stacks": {"electron_barrier_ev": 2.58, "hole_barrier_ev": 2.623, "percent_with_a_gap": 90.0}, "partly_crystallised": false, "strongest_bragg_peak_of_the_cations": 0.161, "mean_atom_of_the_channel_faces": {"bonds_to_insulator_anions": 2.0, "bonds_to_insulator_cations": 0.125, "bonds_along_the_face": 0.0, "share_with_under_four_bonds": 0.188}, "largest_force_left_ev_angstrom": 0.353, "quench_ps": 13.8, "structure_from_learned_potential": {"lattice_angstrom": [[12.697, 0.0, 0.0], [0.0, 12.697, 0.0], [0.0, 0.0, 37.2]], "sites_fractional": [["Ga", 0.9839, 0.9617, 0.436], ["In", 0.2877, 0.3049, 0.4102], ["Ga", 0.0203, 0.5151, 0.4293], ["In", 0.2326, 0.7125, 0.4201], ["Ga", 0.513, 0.0327, 0.436], ["In", 0.7332, 0.2285, 0.4295], ["Ga", 0.4855, 0.48, 0.4293], ["In", 0.7814, 0.7724, 0.4221], ["Sb", 0.1002, 0.3755, 0.3829], ["Sb", 0.3891, 0.1247, 0.3858], ["Sb", 0.1104, 0.8683, 0.3855], ["Sb", 0.3933, 0.6174, 0.3819], ["Sb", 0.6156, 0.3696, 0.3862], ["Sb", 0.89, 0.1159, 0.3911], ["Sb", 0.6125, 0.8841, 0.3878], ["Sb", 0.8942, 0.6243, 0.3831], ["Ga", 0.9907, 0.2392, 0.3419], ["In", 0.2469, 0.9968, 0.3428], ["Ga", 0.0016, 0.7504, 0.3396], ["In", 0.2481, 0.4998, 0.3412], ["Ga", 0.5023, 0.2515, 0.3409], ["In", 0.7525, 0.0023, 0.3438], ["Ga", 0.5041, 0.7543, 0.3419], ["In", 0.7492, 0.5, 0.3428], ["Sb", 0.1164, 0.125, 0.2987], ["Sb", 0.3836, 0.375, 0.2987], ["Sb", 0.1164, 0.625, 0.2987], ["Sb", 0.3836, 0.875, 0.2987], ["Sb", 0.6164, 0.125, 0.2987], ["Sb", 0.8836, 0.375, 0.2987], ["Sb", 0.6164, 0.625, 0.2987], ["Sb", 0.8836, 0.875, 0.2987], ["Ga", 0.0, 0.0, 0.256], ["In", 0.25, 0.25, 0.256], ["Ga", 0.0, 0.5, 0.256], ["In", 0.25, 0.75, 0.256], ["Ga", 0.5, 0.0, 0.256], ["In", 0.75, 0.25, 0.256], ["Ga", 0.5, 0.5, 0.256], ["In", 0.75, 0.75, 0.256], ["Sb", 0.1164, 0.375, 0.2133], ["Sb", 0.3836, 0.125, 0.2133], ["Sb", 0.1164, 0.875, 0.2133], ["Sb", 0.3836, 0.625, 0.2133], ["Sb", 0.6164, 0.375, 0.2133], ["Sb", 0.8836, 0.125, 0.2133], ["Sb", 0.6164, 0.875, 0.2133], ["Sb", 0.8836, 0.625, 0.2133], ["Ga", 0.0, 0.25, 0.1707], ["In", 0.25, 0.0, 0.1707], ["Ga", 0.0, 0.75, 0.1707], ["In", 0.25, 0.5, 0.1707], ["Ga", 0.5, 0.25, 0.1707], ["In", 0.75, 0.0, 0.1707], ["Ga", 0.5, 0.75, 0.1707], ["In", 0.75, 0.5, 0.1707], ["Sb", 0.1164, 0.125, 0.128], ["Sb", 0.3836, 0.375, 0.128], ["Sb", 0.1164, 0.625, 0.128], ["Sb", 0.3836, 0.875, 0.128], ["Sb", 0.6164, 0.125, 0.128], ["Sb", 0.8836, 0.375, 0.128], ["Sb", 0.6164, 0.625, 0.128], ["Sb", 0.8836, 0.875, 0.128], ["Ga", 0.0012, 0.999, 0.0842], ["In", 0.2463, 0.2516, 0.0835], ["Ga", 0.0112, 0.4925, 0.0833], ["In", 0.2402, 0.7579, 0.0865], ["Ga", 0.5063, 0.9942, 0.086], ["In", 0.7494, 0.252, 0.0841], ["Ga", 0.4999, 0.5015, 0.0835], ["In", 0.7466, 0.7569, 0.0837], ["Sb", 0.1134, 0.3671, 0.0346], ["Sb", 0.4062, 0.1368, 0.0466], ["Sb", 0.1045, 0.8643, 0.0404], ["Sb", 0.3687, 0.6318, 0.0435], ["Sb", 0.6154, 0.3724, 0.037], ["Sb", 0.8947, 0.138, 0.04], ["Sb", 0.5988, 0.8601, 0.0392], ["Sb", 0.8967, 0.6301, 0.0431], ["Ga", 0.9689, 0.2874, 0.9831], ["In", 0.274, 0.9899, 0.0185], ["Ga", 0.968, 0.7248, 0.9836], ["In", 0.2764, 0.4831, 0.9981], ["Ga", 0.5333, 0.2223, 0.9927], ["In", 0.7138, 0.0337, 0.0184], ["Ga", 0.4013, 0.7459, 0.9841], ["In", 0.7877, 0.4795, 0.0046], ["O", 0.3039, 0.7292, 0.9455], ["Sr", 0.707, 0.3231, 0.6048], ["O", 0.3737, 0.391, 0.4468], ["Sr", 0.1961, 0.113, 0.5624], ["O", 0.8147, 0.4823, 0.6285], ["O", 0.4514, 0.2263, 0.9537], ["Sr", 0.1134, 0.171, 0.7913], ["Sr", 0.3231, 0.2111, 0.7301], ["O", 0.5321, 0.3195, 0.5544], ["O", 0.884, 0.3967, 0.9693], ["Sr", 0.4904, 0.5336, 0.668], ["O", 0.5125, 0.5606, 0.4682], ["O", 0.3053, 0.2471, 0.7938], ["O", 0.7645, 0.3342, 0.4705], ["O", 0.6689, 0.1039, 0.5565], ["Sr", 0.1462, 0.7702, 0.5887], ["O", 0.517, 0.5319, 0.6003], ["O", 0.0283, 0.3402, 0.8012], ["O", 0.6126, 0.6774, 0.6576], ["Hf", 0.85, 0.3823, 0.6737], ["O", 0.7177, 0.5677, 0.9615], ["O", 0.693, 0.5778, 0.7858], ["Hf", 0.4368, 0.4151, 0.5832], ["O", 0.2365, 0.4792, 0.8003], ["O", 0.9998, 0.4272, 0.67], ["Hf", 0.9014, 0.9048, 0.6273], ["Hf", 0.9799, 0.245, 0.5957], ["O", 0.4421, 0.1463, 0.6861], ["Hf", 0.393, 0.8388, 0.8018], ["Sr", 0.3385, 0.4848, 0.7413], ["O", 0.4737, 0.951, 0.8287], ["O", 0.0055, 0.8429, 0.8552], ["Sr", 0.7131, 0.7751, 0.9452], ["O", 0.1069, 0.6993, 0.6476], ["Hf", 0.9521, 0.8232, 0.9044], ["Sr", 0.0217, 0.9326, 0.5356], ["O", 0.4887, 0.9647, 0.6028], ["O", 0.9422, 0.9702, 0.6732], ["Hf", 0.5931, 0.9562, 0.8625], ["O", 0.722, 0.9225, 0.6485], ["Sr", 0.937, 0.6212, 0.6681], ["O", 0.3654, 0.6794, 0.7817], ["O", 0.1915, 0.2829, 0.5263], ["Sr", 0.4527, 0.7186, 0.8951], ["O", 0.3902, 0.9036, 0.7517], ["O", 0.8332, 0.7533, 0.7033], ["Hf", 0.0804, 0.4688, 0.8288], ["O", 0.8736, 0.254, 0.7108], ["O", 0.4774, 0.3634, 0.7109], ["Sr", 0.7542, 0.5222, 0.482], ["O", 0.1078, 0.1887, 0.6219], ["O", 0.1964, 0.3541, 0.8586], ["O", 0.2791, 0.4128, 0.6017], ["O", 0.2105, 0.3546, 0.7154], ["O", 0.6671, 0.4119, 0.8526], ["O", 0.9811, 0.4475, 0.8705], ["Sr", 0.0334, 0.2496, 0.8818], ["O", 0.602, 0.8546, 0.7082], ["Sr", 0.7918, 0.1075, 0.6663], ["Sr", 0.936, 0.2832, 0.5008], ["Sr", 0.8403, 0.3786, 0.8256], ["O", 0.8641, 0.8914, 0.4492], ["O", 0.0809, 0.0953, 0.8483], ["Sr", 0.6554, 0.9203, 0.7667], ["O", 0.8393, 0.2674, 0.5598], ["O", 0.5233, 0.6943, 0.961], ["O", 0.1564, 0.5474, 0.5344], ["Hf", 0.1934, 0.4116, 0.5562], ["Sr", 0.7459, 0.7364, 0.8349], ["O", 0.9964, 0.7382, 0.5466], ["O", 0.3338, 0.9443, 0.9048], ["O", 0.733, 0.2688, 0.7822], ["Sr", 0.6901, 0.6099, 0.6029], ["O", 0.2253, 0.4641, 0.9478], ["O", 0.8967, 0.8365, 0.9653], ["O", 0.0447, 0.3813, 0.5794], ["Sr", 0.938, 0.5465, 0.5758], ["O", 0.9856, 0.5539, 0.7972], ["O", 0.265, 0.8445, 0.6939], ["O", 0.6791, 0.3475, 0.6752], ["Hf", 0.3036, 0.6107, 0.8281], ["O", 0.2777, 0.7399, 0.4734], ["Sr", 0.6566, 0.4216, 0.7393], ["Hf", 0.3207, 0.3601, 0.8273], ["O", 0.1534, 0.6178, 0.8449], ["O", 0.8305, 0.7213, 0.8955], ["Sr", 0.5282, 0.9927, 0.6658], ["Hf", 0.173, 0.7041, 0.6953], ["O", 0.8308, 0.4829, 0.7148], ["O", 0.3744, 0.1183, 0.542], ["O", 0.8463, 0.0354, 0.6042], ["O", 0.1868, 0.0608, 0.728], ["O", 0.783, 0.5712, 0.5439], ["O", 0.0468, 0.9177, 0.6078], ["Sr", 0.5024, 0.1501, 0.5898], ["Sr", 0.7988, 0.755, 0.5289], ["O", 0.5618, 0.6331, 0.8456], ["O", 0.0737, 0.9752, 0.4728], ["O", 0.6342, 0.1188, 0.979], ["Sr", 0.0535, 0.7416, 0.8009], ["Hf", 0.5587, 0.5429, 0.9617], ["O", 0.7145, 0.9378, 0.832], ["O", 0.8318, 0.7571, 0.6205], ["Sr", 0.719, 0.9733, 0.4861], ["Hf", 0.2517, 0.8864, 0.9423], ["O", 0.9961, 0.1334, 0.5553], ["Sr", 0.6647, 0.9253, 0.5855], ["Sr", 0.6559, 0.2404, 0.512], ["Sr", 0.0126, 0.009, 0.962], ["O", 0.9375, 0.0902, 0.7763], ["O", 0.613, 0.1259, 0.455], ["O", 0.8305, 0.2084, 0.8636], ["Sr", 0.9043, 0.0168, 0.8387], ["O", 0.9722, 0.1941, 0.9463], ["Hf", 0.706, 0.7896, 0.676], ["Sr", 0.178, 0.6087, 0.9131], ["Sr", 0.6321, 0.2316, 0.8417], ["O", 0.1069, 0.8672, 0.9219], ["O", 0.5333, 0.5057, 0.9128], ["O", 0.4496, 0.4885, 0.8071], ["O", 0.3595, 0.5407, 0.8715], ["O", 0.8881, 0.9668, 0.9077], ["Hf", 0.8281, 0.0976, 0.5525], ["O", 0.3766, 0.8912, 0.9833], ["O", 0.1045, 0.8215, 0.7378], ["O", 0.1465, 0.5824, 0.4399], ["Sr", 0.2551, 0.9265, 0.479], ["Sr", 0.316, 0.5521, 0.4872], ["Hf", 0.5317, 0.4813, 0.858], ["Sr", 0.4405, 0.7529, 0.7158], ["O", 0.7256, 0.7113, 0.4693], ["Hf", 0.5343, 0.2654, 0.6721], ["O", 0.0086, 0.6642, 0.9412], ["O", 0.5475, 0.7776, 0.7878], ["Sr", 0.7833, 0.1328, 0.9186], ["O", 0.5213, 0.5796, 0.735], ["O", 0.6051, 0.0908, 0.8881], ["O", 0.5921, 0.8511, 0.9009], ["Sr", 0.4236, 0.9344, 0.5446], ["Sr", 0.0653, 0.6567, 0.4953], ["O", 0.0657, 0.6142, 0.7189], ["Sr", 0.5389, 0.7533, 0.4758], ["O", 0.4398, 0.4639, 0.9811], ["Sr", 0.0427, 0.4319, 0.7371], ["Sr", 0.8788, 0.5364, 0.9171], ["Sr", 0.1825, 0.942, 0.858], ["O", 0.8627, 0.8002, 0.7859], ["Sr", 0.8518, 0.6322, 0.7548], ["Hf", 0.8263, 0.1747, 0.7534], ["O", 0.6217, 0.1577, 0.6427], ["Sr", 0.4737, 0.0448, 0.9378], ["O", 0.2031, 0.0162, 0.9686], ["O", 0.45, 0.3342, 0.8593], ["O", 0.9531, 0.5018, 0.4721], ["O", 0.3343, 0.7601, 0.8468], ["Sr", 0.9264, 0.9086, 0.7358], ["Sr", 0.3713, 0.3727, 0.9215], ["Hf", 0.5433, 0.6201, 0.7867], ["O", 0.4538, 0.9483, 0.4694], ["O", 0.8292, 0.9418, 0.5385], ["O", 0.8208, 0.1311, 0.499], ["O", 0.4728, 0.3264, 0.628], ["O", 0.8711, 0.2588, 0.6337], ["Hf", 0.2312, 0.9182, 0.7415], ["O", 0.2215, 0.9175, 0.5431], ["O", 0.6073, 0.8377, 0.5287], ["Sr", 0.3742, 0.2695, 0.5065], ["O", 0.2335, 0.891, 0.7968], ["Sr", 0.1158, 0.0297, 0.662], ["Sr", 0.168, 0.365, 0.6539], ["O", 0.7499, 0.0577, 0.7321], ["O", 0.3499, 0.4359, 0.5363], ["O", 0.3064, 0.618, 0.694]]}, "structure_after_r2scan": {"lattice_angstrom": [[12.697, 0.0, 0.0], [0.0, 12.697, 0.0], [0.0, 0.0, 37.2]], "sites_fractional": [["Ga", 0.9857, 0.9702, 0.4309], ["In", 0.294, 0.2975, 0.4101], ["Ga", 0.0243, 0.5081, 0.4283], ["In", 0.2329, 0.7058, 0.4212], ["Ga", 0.514, 0.0244, 0.4332], ["In", 0.7541, 0.2029, 0.4401], ["Ga", 0.4967, 0.4723, 0.4276], ["In", 0.7886, 0.7736, 0.4262], ["Sb", 0.1092, 0.372, 0.3824], ["Sb", 0.3936, 0.1218, 0.3834], ["Sb", 0.1122, 0.86, 0.3849], ["Sb", 0.3951, 0.6131, 0.3816], ["Sb", 0.629, 0.3525, 0.3891], ["Sb", 0.891, 0.1179, 0.3881], ["Sb", 0.6171, 0.8758, 0.3879], ["Sb", 0.8934, 0.6228, 0.3846], ["Ga", 0.9933, 0.2426, 0.341], ["In", 0.2457, 0.9946, 0.3432], ["Ga", 0.9985, 0.7465, 0.3396], ["In", 0.2495, 0.5004, 0.3403], ["Ga", 0.5079, 0.2562, 0.3409], ["In", 0.7499, 0.0001, 0.3436], ["Ga", 0.5034, 0.7527, 0.3418], ["In", 0.7449, 0.4954, 0.3445], ["Sb", 0.1164, 0.125, 0.2987], ["Sb", 0.3836, 0.375, 0.2987], ["Sb", 0.1164, 0.625, 0.2987], ["Sb", 0.3836, 0.875, 0.2987], ["Sb", 0.6164, 0.125, 0.2987], ["Sb", 0.8836, 0.375, 0.2987], ["Sb", 0.6164, 0.625, 0.2987], ["Sb", 0.8836, 0.875, 0.2987], ["Ga", 0.0, 0.0, 0.256], ["In", 0.25, 0.25, 0.256], ["Ga", 0.0, 0.5, 0.256], ["In", 0.25, 0.75, 0.256], ["Ga", 0.5, 0.0, 0.256], ["In", 0.75, 0.25, 0.256], ["Ga", 0.5, 0.5, 0.256], ["In", 0.75, 0.75, 0.256], ["Sb", 0.1164, 0.375, 0.2133], ["Sb", 0.3836, 0.125, 0.2133], ["Sb", 0.1164, 0.875, 0.2133], ["Sb", 0.3836, 0.625, 0.2133], ["Sb", 0.6164, 0.375, 0.2133], ["Sb", 0.8836, 0.125, 0.2133], ["Sb", 0.6164, 0.875, 0.2133], ["Sb", 0.8836, 0.625, 0.2133], ["Ga", 0.0, 0.25, 0.1707], ["In", 0.25, 0.0, 0.1707], ["Ga", 0.0, 0.75, 0.1707], ["In", 0.25, 0.5, 0.1707], ["Ga", 0.5, 0.25, 0.1707], ["In", 0.75, 0.0, 0.1707], ["Ga", 0.5, 0.75, 0.1707], ["In", 0.75, 0.5, 0.1707], ["Sb", 0.1164, 0.125, 0.128], ["Sb", 0.3836, 0.375, 0.128], ["Sb", 0.1164, 0.625, 0.128], ["Sb", 0.3836, 0.875, 0.128], ["Sb", 0.6164, 0.125, 0.128], ["Sb", 0.8836, 0.375, 0.128], ["Sb", 0.6164, 0.625, 0.128], ["Sb", 0.8836, 0.875, 0.128], ["Ga", 0.9978, 0.0019, 0.0841], ["In", 0.2439, 0.2543, 0.0835], ["Ga", 0.0088, 0.4967, 0.0826], ["In", 0.2403, 0.757, 0.086], ["Ga", 0.5036, 0.9976, 0.0861], ["In", 0.7475, 0.2547, 0.0842], ["Ga", 0.4998, 0.5029, 0.0831], ["In", 0.7462, 0.7578, 0.0833], ["Sb", 0.1146, 0.3734, 0.0343], ["Sb", 0.4042, 0.1408, 0.0464], ["Sb", 0.1014, 0.8665, 0.0406], ["Sb", 0.375, 0.6377, 0.043], ["Sb", 0.6155, 0.376, 0.0376], ["Sb", 0.8936, 0.1421, 0.0395], ["Sb", 0.5967, 0.8634, 0.0397], ["Sb", 0.8984, 0.6381, 0.0422], ["Ga", 0.966, 0.2981, 0.9834], ["In", 0.2703, 0.9947, 0.0188], ["Ga", 0.9704, 0.7428, 0.983], ["In", 0.281, 0.4892, 0.9977], ["Ga", 0.5311, 0.228, 0.993], ["In", 0.7129, 0.0368, 0.0179], ["Ga", 0.3974, 0.754, 0.9833], ["In", 0.7824, 0.4905, 0.0047], ["O", 0.297, 0.7388, 0.9458], ["Sr", 0.6974, 0.3149, 0.6034], ["O", 0.3789, 0.3891, 0.4457], ["Sr", 0.1814, 0.1138, 0.5577], ["O", 0.7751, 0.4802, 0.6288], ["O", 0.4527, 0.2348, 0.9534], ["Sr", 0.1134, 0.1912, 0.7902], ["Sr", 0.3166, 0.2401, 0.7282], ["O", 0.5093, 0.3326, 0.5508], ["O", 0.8794, 0.4062, 0.9704], ["Sr", 0.4693, 0.5593, 0.6655], ["O", 0.5252, 0.5525, 0.4669], ["O", 0.306, 0.2759, 0.7914], ["O", 0.7493, 0.335, 0.4725], ["O", 0.6555, 0.121, 0.5551], ["Sr", 0.1237, 0.7756, 0.5794], ["O", 0.4893, 0.5561, 0.5972], ["O", 0.0279, 0.3612, 0.801], ["O", 0.6007, 0.7025, 0.6544], ["Hf", 0.8426, 0.3992, 0.673], ["O", 0.7144, 0.5792, 0.962], ["O", 0.6894, 0.6042, 0.7835], ["Hf", 0.4223, 0.428, 0.5825], ["O", 0.2337, 0.5043, 0.799], ["O", 0.9841, 0.4627, 0.6589], ["Hf", 0.881, 0.9288, 0.6175], ["Hf", 0.9683, 0.2131, 0.5982], ["O", 0.4535, 0.1669, 0.6923], ["Hf", 0.3882, 0.8607, 0.8005], ["Sr", 0.3289, 0.5125, 0.7393], ["O", 0.4744, 0.97, 0.8277], ["O", 0.0023, 0.8617, 0.8541], ["Sr", 0.7121, 0.7927, 0.9429], ["O", 0.1037, 0.7547, 0.6476], ["Hf", 0.9506, 0.8397, 0.9029], ["Sr", 0.0063, 0.9464, 0.5238], ["O", 0.4659, 0.9846, 0.6005], ["O", 0.9299, 0.9695, 0.6653], ["Hf", 0.5956, 0.9777, 0.8605], ["O", 0.7138, 0.9476, 0.6419], ["Sr", 0.9372, 0.6542, 0.6654], ["O", 0.3599, 0.7049, 0.7807], ["O", 0.171, 0.2967, 0.5221], ["Sr", 0.4474, 0.7481, 0.8938], ["O", 0.3932, 0.9342, 0.7512], ["O", 0.8195, 0.7721, 0.6999], ["Hf", 0.0801, 0.4911, 0.8272], ["O", 0.8935, 0.2844, 0.7127], ["O", 0.4714, 0.3946, 0.7058], ["Sr", 0.7403, 0.5236, 0.4833], ["O", 0.098, 0.1592, 0.6213], ["O", 0.1984, 0.3785, 0.8576], ["O", 0.2715, 0.3936, 0.6022], ["O", 0.1994, 0.3823, 0.712], ["O", 0.6676, 0.4397, 0.8511], ["O", 0.9829, 0.4701, 0.8701], ["Sr", 0.0345, 0.2714, 0.8802], ["O", 0.5988, 0.8845, 0.7035], ["Sr", 0.78, 0.1243, 0.6659], ["Sr", 0.9425, 0.293, 0.5024], ["Sr", 0.8421, 0.4008, 0.8245], ["O", 0.8687, 0.9021, 0.4491], ["O", 0.0808, 0.114, 0.8481], ["Sr", 0.6152, 0.9671, 0.762], ["O", 0.8338, 0.2761, 0.5588], ["O", 0.5194, 0.7099, 0.9588], ["O", 0.1105, 0.5472, 0.5492], ["Hf", 0.177, 0.4106, 0.5586], ["Sr", 0.7527, 0.7617, 0.8302], ["O", 0.9877, 0.7648, 0.5345], ["O", 0.3332, 0.9522, 0.9056], ["O", 0.7344, 0.2909, 0.7816], ["Sr", 0.6714, 0.617, 0.6013], ["O", 0.2294, 0.47, 0.9475], ["O", 0.8941, 0.8519, 0.9653], ["O", 0.0466, 0.3494, 0.5842], ["Sr", 0.9187, 0.4911, 0.585], ["O", 0.985, 0.5732, 0.7948], ["O", 0.2659, 0.88, 0.6918], ["O", 0.686, 0.3333, 0.6829], ["Hf", 0.2999, 0.6355, 0.8276], ["O", 0.3072, 0.7391, 0.4702], ["Sr", 0.6504, 0.4464, 0.7385], ["Hf", 0.3216, 0.3862, 0.8255], ["O", 0.1507, 0.6395, 0.8447], ["O", 0.8278, 0.7387, 0.8943], ["Sr", 0.5122, 0.0133, 0.6631], ["Hf", 0.1698, 0.7383, 0.6948], ["O", 0.8264, 0.5039, 0.7127], ["O", 0.3619, 0.128, 0.5382], ["O", 0.8525, 0.0848, 0.6026], ["O", 0.19, 0.0925, 0.733], ["O", 0.7905, 0.5682, 0.5447], ["O", 0.0237, 0.9249, 0.597], ["Sr", 0.4815, 0.1677, 0.5883], ["Sr", 0.8017, 0.7558, 0.5381], ["O", 0.5574, 0.6608, 0.8439], ["O", 0.0796, 0.9994, 0.4652], ["O", 0.6319, 0.1244, 0.9795], ["Sr", 0.0543, 0.7642, 0.798], ["Hf", 0.5567, 0.5589, 0.9596], ["O", 0.7126, 0.958, 0.8282], ["O", 0.8117, 0.7784, 0.6141], ["Sr", 0.7072, 0.9579, 0.4874], ["Hf", 0.2477, 0.8964, 0.9426], ["O", 0.9846, 0.1361, 0.5477], ["Sr", 0.6381, 0.9396, 0.5824], ["Sr", 0.6233, 0.2443, 0.5083], ["Sr", 0.0105, 0.0246, 0.9601], ["O", 0.9348, 0.1149, 0.7763], ["O", 0.6144, 0.111, 0.4544], ["O", 0.8316, 0.2321, 0.8635], ["Sr", 0.9043, 0.0378, 0.8372], ["O", 0.9712, 0.2091, 0.9457], ["Hf", 0.6984, 0.8135, 0.6707], ["Sr", 0.1765, 0.6122, 0.912], ["Sr", 0.6349, 0.2575, 0.8415], ["O", 0.1037, 0.8828, 0.9213], ["O", 0.5324, 0.5193, 0.9113], ["O", 0.4464, 0.5136, 0.8059], ["O", 0.3581, 0.5673, 0.8709], ["O", 0.8856, 0.9825, 0.907], ["Hf", 0.8138, 0.1129, 0.5481], ["O", 0.3721, 0.8984, 0.9844], ["O", 0.1037, 0.8531, 0.7337], ["O", 0.1419, 0.5842, 0.4453], ["Sr", 0.2518, 0.9246, 0.474], ["Sr", 0.3233, 0.5515, 0.4828], ["Hf", 0.5309, 0.5069, 0.8563], ["Sr", 0.4407, 0.7787, 0.7148], ["O", 0.7275, 0.7251, 0.4744], ["Hf", 0.5357, 0.2845, 0.6728], ["O", 0.0072, 0.6796, 0.9407], ["O", 0.5425, 0.8027, 0.7831], ["Sr", 0.7851, 0.152, 0.9174], ["O", 0.5141, 0.6036, 0.7337], ["O", 0.6069, 0.1122, 0.8856], ["O", 0.5895, 0.8813, 0.9017], ["Sr", 0.407, 0.9436, 0.5417], ["Sr", 0.0311, 0.6233, 0.4998], ["O", 0.0605, 0.6421, 0.7153], ["Sr", 0.5275, 0.7542, 0.4761], ["O", 0.446, 0.4728, 0.981], ["Sr", 0.0345, 0.455, 0.7355], ["Sr", 0.8762, 0.5528, 0.9164], ["Sr", 0.1805, 0.9571, 0.8577], ["O", 0.8765, 0.8162, 0.7835], ["Sr", 0.849, 0.654, 0.7517], ["Hf", 0.8294, 0.2005, 0.7519], ["O", 0.6086, 0.171, 0.6392], ["Sr", 0.4786, 0.0529, 0.9359], ["O", 0.1996, 0.0252, 0.9696], ["O", 0.4515, 0.3591, 0.8574], ["O", 0.9498, 0.4742, 0.4686], ["O", 0.3285, 0.7856, 0.8458], ["Sr", 0.9129, 0.9303, 0.7331], ["Sr", 0.3762, 0.3815, 0.92], ["Hf", 0.5396, 0.6456, 0.785], ["O", 0.4497, 0.9465, 0.4673], ["O", 0.8142, 0.9518, 0.5452], ["O", 0.8075, 0.1319, 0.4934], ["O", 0.4834, 0.3489, 0.6265], ["O", 0.8711, 0.2745, 0.6352], ["Hf", 0.2327, 0.9491, 0.7408], ["O", 0.2093, 0.9239, 0.5376], ["O", 0.5894, 0.847, 0.5282], ["Sr", 0.3531, 0.2833, 0.5059], ["O", 0.2311, 0.913, 0.7951], ["Sr", 0.1142, 0.9838, 0.6539], ["Sr", 0.1401, 0.3546, 0.652], ["O", 0.7527, 0.0817, 0.7307], ["O", 0.3264, 0.4537, 0.537], ["O", 0.3024, 0.6506, 0.6931]]}, "definitions": "The barrier for holes is the channel's valence edge less the insulator's, and that for electrons is the insulator's conduction edge less the channel's. By our own rule, the glass's valence edge passes over one filled level for every 20 anions, which in oxides usually puts it 0.2 to 0.7 eV under the highest, and with nitrogen can put it further. Its conduction edge passes over up to as many empty levels that are spread over fewer than ten atoms.", "notes_on_the_results": {"caveats": ["The channel has next to no gap in this calculation, and any that the real one has would lower the barrier for electrons."]}, "run_times": ["r²SCAN and HSE06 on the channel's crystal in our DFT code (8 atoms): 296 s on 16 vCPUs (Intel Xeon).", "melt, quench and vibrations of the glass with PET-MAD, 6 runs (99 atoms): 1,727 to 2,499 s each on 4 vCPUs (AMD EPYC).", "r²SCAN relaxation of the glass in our DFT code, 6 runs (99 atoms): 224 to 1,028 s each on 16 vCPUs (AMD EPYC, Intel Xeon).", "levels of the glass in our DFT code, once with HSE06 and twice with dielectric-dependent PBE0, 6 runs (99 atoms): 492 to 1,170 s each on 16 vCPUs (AMD EPYC, Intel Xeon).", "melt and quench of the insulator on the channel with PET-MAD, 10 runs (261 atoms): 684 to 2,355 s each on 16 vCPUs (AMD EPYC, Intel Xeon).", "r²SCAN relaxation of the stack in our DFT code, 10 runs (261 atoms): 625 to 1,396 s each on 16 vCPUs (AMD EPYC, Intel Xeon)."]}